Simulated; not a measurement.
{"formula": "FeTaSe3", "space_group": "Cmc2_1", "property": "magnetic ground state among collinear orders", "method": {"name": "r²SCAN+rVV10", "program": "dft", "known_error": "On metals of V to Ni other than oxides and halides in our tests, it told rightly whether a magnet has a net moment or is an antiferromagnet in 82 of 96, made strong magnets' net moments 14% too large on average, and gave moments to 13 of 22 that have no magnetic order. Its competing phases and elements may have used any of our builds. Put on one zero, their energies agreed within 0.13 meV per atom in nine of ten, but about one magnetic run in fifty ended in another state."}, "notes": ["The moments are spins alone, and a site's is that within a sphere whose radius is about 0.4 of its atom's shortest bond.", "The values with spin–orbit coupling rest on a further run, with no atom moved and the spins started along c. All the others leave it out.", "Plain r²SCAN's moments in the antiferromagnetic metals that we tested were about right where the measured ones are large, but 1 to 2 μB too high where those are about 2 μB or less. Plain r²SCAN also gives moments, small or large, to many metals that have no magnetic order."], "caution": "Some of these results are doubtful; see the notes after them.", "values": {"magnetic_order": "antiferromagnetic", "kind_of_order_is_decided_in_this_method": true, "net_moment_μB_per_formula_unit": 0.0, "site_moments_μB": {"Fe": [2.8, -2.8]}, "with_spin_orbit": {"sizes_of_spin_moments_μB": {"Fe": 2.8}}, "without_it_on_the_same_k_points": {"sizes_of_spin_moments_μB": {"Fe": 2.8}}, "list_of_orders": [{"order": "the ground state's order (spins opposed in all of the Fe–Fe pairs at 3.53 Å, half at 5.77 Å and half at 6.29 Å)", "energy_meV_per_magnetic_atom": -103}, {"order": "spins opposed in all of the Fe–Fe pairs at 3.53 Å, all at 5.77 Å and half at 6.29 Å", "energy_meV_per_magnetic_atom": -100}, {"order": "spins opposed in all of the Fe–Fe pairs at 3.53 Å, none at 5.77 Å and half at 6.29 Å", "energy_meV_per_magnetic_atom": -99}, {"order": "spins opposed in none of the Fe–Fe pairs at 3.53 Å, all at 5.77 Å and all at 6.29 Å", "energy_meV_per_magnetic_atom": -0.4}, {"order": "parallel spins, with some smaller moments reversed", "energy_meV_per_magnetic_atom": 0}]}, "structure": {"cell": {"a": 3.529, "b": 20.271, "c": 6.067}, "sites": [["Fe", "4a", 0, 0.1211, 0], ["Ta", "4a", 0, 0.3417, 0.1693], ["Se", "4a", 0, 0.1126, 0.3964], ["Se", "4a", 0, 0.2318, 0.8576], ["Se", "4a", 0, 0.4473, 0.3803]], "relaxed_in": "r²SCAN+rVV10", "starting_structure": "a calculated one from the Alexandria database"}, "ground_state": {"method": "r²SCAN+rVV10", "program": "dft", "energy_above_hull_meV_per_atom": 41}, "notes_on_the_results": {"notes": ["By their coarse meshes of k-points, the list's energies can be several meV off.", "The crystal's relaxation began in space group Ama2 with 10 atoms in the primitive cell, and didn't keep that symmetry.", "Another structure of this formula, one built by analogy in space group P2_1/m, lies 30 meV per atom below the crystal.", "Spins are opposed in all of the Fe–Fe pairs at 3.53 Å.", "This is the lowest state found from 28 collinear starts. The list's distances and energies, per Fe, are from rougher runs with fewer k-points, on one structure close to the final one. With the two compared states relaxed and with the full k-points, this state lies 91 meV per Fe below parallel spins. The list leaves out further states, from +3.7 up.", "Parallel spins gain 117 meV per Fe by a distortion that changes the crystal's symmetry, to which an opposed order led, and the comparison allows for that.", "The ground state's bands, in r²SCAN+rVV10, touch or overlap only slightly, and that functional can close a real gap."]}}